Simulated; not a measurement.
{"formula": "InPS4", "space_group": "I-4", "property": "point defect", "of": {"defect": "S vacancy"}, "method": {"name": "r²SCAN supercell at one k-point, searched from several starting structures in PBEsol, corrected for its size, and set against HSE06's band edges", "program": "VASP 6.6.1, with our DFT code for the band edges and the permittivity, and pydefect 0.10.1 for the correction", "known_error": "Seven anion vacancies' levels were 0.6 eV from measured ones on average; formation energies were 0.5 eV off for Schottky and Frenkel pairs, nearly all in halides, and a like calculation of neutral oxygen vacancies was 0.8 eV off."}, "notes": ["Charges from +2 to −2 were calculated, in a supercell of 48 atoms whose images lie 11.5 Å apart. There, at one mean-value k-point, away from Γ, VASP relaxed nine defect structures with PBEsol, and then, with r²SCAN, the best at each charge that the defect held. A relaxation stops, often at its first step in the second functional, once it is predicted to gain under 4 meV more in the first or 8 meV in the second, and that gain is counted. One that runs out of steps may have up to 50 meV left. The size correction (after Kumagai and Oba) uses a static permittivity of 7.6 to 10.1 by axis.", "The remaining notes are on the crystal's structure and ground state.", "The gap in r²SCAN is typically 20 to 30% too narrow, by our tests."], "caution": "Some of these results are doubtful; see the notes after them.", "values": {"host_band_gap_eV": 3.5, "stable_charges": [2, 0, -1, -2], "further_charges_may_be_stable": true, "transition_levels": [{"charges": "+2/0", "above_valence_band_eV": 0.87, "below_conduction_band_eV": 2.63}, {"charges": "0/-1", "above_valence_band_eV": 2.38, "below_conduction_band_eV": 1.11}, {"charges": "-1/-2", "above_valence_band_eV": 2.57, "below_conduction_band_eV": 0.92}], "formation_energy_with_fermi_level_at_valence_band_top_eV": {"+2": -0.26, "+1": 0.7, "0": 1.48, "-1": 3.86, "-2": 6.43}, "formation_energy_with_fermi_level_in_mid_gap_eV": 1.48, "growth_for_these_energies": {"favours_the_defect": "most", "chemical_potentials_from_elements_at_0_K_eV": {"S": -0.09}, "in_equilibrium_with": ["solid In₂S₃ from the Materials Project", "solid In₄(P₂S₆)₃ from the Materials Project"]}, "opposite_growth": {"chemical_potentials_from_elements_at_0_K_eV": {"S": 0.0}, "in_equilibrium_with": ["elemental S"], "adds_to_formation_energy_eV": 0.08}, "unpaired_electrons": {"+2": 0, "0": 0, "-1": 1, "-2": 0}, "capture_of_a_carrier": {"charge_before": -1, "captures": "hole", "zero_phonon_line_eV": 2.38, "relaxation_energy_eV": 0.72, "mean_phonon_energy_meV": 25, "huang_rhys_factor": 28.5, "classical_barrier_to_nonradiative_capture_eV": 0.95, "emission_peak_if_radiative_eV": 1.66, "emission_width_at_300_K_eV": 0.47}}, "structure": {"cell": {"a": 5.757, "c": 9.043}, "sites": [["In", "2a", 0, 0, 0], ["P", "2c", 0, 0.5, 0.25], ["S", "8g", 0.1953, 0.2688, 0.3693]], "relaxed_in": "r²SCAN", "starting_structure": "a measured one from the Crystallography Open Database"}, "ground_state": {"method": "r²SCAN", "program": "our DFT code", "energy_above_hull_meV_per_atom": 0, "magnetic_order": "none"}, "notes_on_the_results": {"notes": ["Aligned by the mean electrostatic potential, HSE06's valence-band top lies 0.42 eV below r²SCAN's, and its conduction-band bottom 0.18 eV above r²SCAN's, whose gap is 2.89 eV with the supercell's settings. Unless it is said below, a deep level stays put while those edges move, so its depth changes by that edge's shift.", "The level (+2/0) takes more than one electron at once, but there the charge +1 lies 0.09 eV higher, so near that a negative U isn't shown.", "At a charge of +2, one In atom nearby moves 1.2 Å away from the site, and then has 4 S at 2.43 to 2.73 Å. At a charge of 0, its nearest P (at first 2.05 Å away) moves about 0.2 Å inwards, and its nearest In (at first 2.50 Å away) moves about 0.35 Å inwards. At a charge of −1, with one unpaired electron and 39% of the atoms' spin on one In, its nearest P (at first 2.05 Å away) moves about 0.2 Å inwards, and its nearest In (at first 2.50 Å away) moves about 0.4 Å inwards. At a charge of −2, its nearest P (at first 2.05 Å away) moves about 0.15 Å inwards, and its nearest In (at first 2.50 Å away) moves about 0.6 Å inwards.", "At a charge of −1 the defect can capture a hole from the valence-band top, which frees 2.38 eV. The atoms then move, by 7.6 amu^½ Å in mass-weighted distance, and give 0.72 eV to phonons, so the emission peaks at 1.66 eV. Of that relaxation, 0.13 eV is the correction for the cell's size, mostly for the ions' polarisation beyond it. The motion and its forces are only those within the cell. By the forces that set off that motion, the phonons' mean energy is 25 meV, and so the Huang–Rhys factor is 28. That makes the band 0.32 eV wide at half its height in the cold, and 0.47 eV at 300 K. The two states' parabolas cross 0.95 eV up, which is the classical barrier to capture without light. Any error in HSE06's gap passes into these energies. Stiff modes rule the phonons' mean energy, so the Huang–Rhys factor is a lower bound. In our tests in GaN, this method's emission peaks were 0.15 to 0.9 eV too low.", "With the Fermi level less than 0.13 eV above the valence-band top, or less than 0.28 eV below the conduction-band bottom, its energy is below zero, so it would form until it had pushed the Fermi level back.", "The charge −1 is stable by only 0.10 eV, which is within this method's error, so it may not be stable at all. Only the nearest neighbours are listed, so longer bonds may be left out. HSE06 often makes so wide a gap too narrow, by a few tenths of an eV or, in the widest, by over 2 eV, so levels may lie further from one edge or both than is given, and one just inside the true gap may be missed. The edges' error also passes into the formation energies of charged states, and of those with a shallow or localised carrier.", "The remaining notes are on the crystal's structure and ground state.", "Learned potentials relaxed some other structures of this formula and put them higher, and DFT didn't calculate them, so one may still be lower."]}, "run_times": {"this_property": ["Our DFT code, r²SCAN single point (6 atoms, 4×4×4 k-mesh): 6 s on 4 vCPUs (AMD EPYC).", "Our DFT code, HSE06 single point with band energies (6 atoms, 4×4×4 k-mesh, bands at 1 k-point): 15 s on 16 vCPUs (AMD EPYC).", "Our DFT code, r²SCAN single point with band energies (6 atoms, 5×5×5 k-mesh, bands at 4 k-points): 7 s on 4 vCPUs (AMD EPYC).", "Our DFT code, r²SCAN DFPT Γ-point phonons, permittivity and Born charges with their ground state (6 atoms, 5×5×5 k-mesh, further k-points of its own for the field's response): 17 s on 16 vCPUs (AMD EPYC).", "pydefect, finite-size charge corrections, 13 runs: 2 to 3 s each on 4 vCPUs (AMD EPYC), summing to 27 s.", "Its runs, timed or not, include those on the perfect crystal, and any on an element, but not those behind its hull of competing phases."]}}